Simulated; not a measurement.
{"formula": "Bi6MnTe10", "space_group": "R-3m", "property": "effective masses", "method": {"name": "r²SCAN+rVV10 without spin–orbit coupling or phonons, as the bare bands' conductivity masses, averaged over each edge's carriers at 300 K", "program": "The DFT code and BoltzTraP2 26.3.1", "known_error": "We have no test on magnets, whose masses depend strongly on the functional."}, "notes": ["A carrier's mass is the harmonic mean over directions.", "The distance to the next band is the least at one k-point, among the states within 0.1 eV of the edge.", "A density-of-states mass is that of one band with both spins which would hold as many carriers.", "The moments are held in their order, which a real crystal may have lost at 300 K. Another order, even of nearly the same energy, can halve or double a heavy mass.", "The remaining notes are on the crystal's structure and ground state.", "The ground state's band edges weren't searched for again with spin–orbit coupling, so its gap with that may be too wide. The ground state's two gaps alone don't show whether spin–orbit coupling has inverted the bands.", "Without spin–orbit coupling, the gap in r²SCAN+rVV10 of a compound of Pb, Bi or Po can be far wider than the real one, as it is in PbTe and Bi₂Te₃.", "With spin–orbit coupling a gap in r²SCAN+rVV10 is usually too narrow, unless the bands are inverted, so it needn't be nearer the real one than the gap without.", "r²SCAN+rVV10 can choose the wrong magnetic order, or give one to a crystal that really has none."], "caution": "Some of these results are doubtful; see the notes after them.", "values": {"electron_mass_mₑ": 0.26, "electron_masses_by_direction_mₑ": {"in the ab plane": 0.17, "along c": 3.4}, "electron_density_of_states_mass_mₑ": 0.23, "effective_density_of_conduction_states_at_300_K_per_cm3": 2.8e+18, "conduction_bottom_at": "Γ", "distance_to_the_next_conduction_band_of_its_spin_eV": 0.06, "distance_to_the_conduction_bottom_of_the_other_spin_eV": 0.01, "hole_mass_mₑ": 0.54, "hole_masses_by_direction_mₑ": {"in the ab plane": 0.42, "along c": 1.2}, "hole_density_of_states_mass_mₑ": 0.35, "effective_density_of_valence_states_at_300_K_per_cm3": 5.1e+18, "valence_top_at": "Γ", "distance_to_the_next_valence_band_of_its_spin_eV": 0.0, "distance_to_the_valence_top_of_the_other_spin_eV": 0.02}, "structure": {"cell": {"a": 4.361, "c": 104.449}, "sites": [["Bi", "6c", 0, 0, 0.2368], ["Bi", "6c", 0, 0, 0.2984], ["Bi", "6c", 0, 0, 0.4692], ["Mn", "3a", 0, 0, 0], ["Te", "6c", 0, 0, 0.0513], ["Te", "6c", 0, 0, 0.1162], ["Te", "6c", 0, 0, 0.181], ["Te", "6c", 0, 0, 0.348], ["Te", "6c", 0, 0, 0.4133]], "relaxed_in": "r²SCAN+rVV10", "starting_structure": "a guess, made by putting other elements into another crystal's structure, and relaxing or resizing it with learned potentials"}, "ground_state": {"method": "r²SCAN+rVV10", "program": "dft", "energy_above_hull_meV_per_atom": 4, "magnetic_order": "ferromagnetic", "kind_of_order_is_decided_in_this_method": false}, "notes_on_the_results": {"notes": ["Spin–orbit coupling, which is left out, takes much of r²SCAN+rVV10's gap, so the real masses may be far from these, and even several times lighter.", "The remaining notes are on the crystal's structure and ground state.", "The magnetic order is undecided, since the lowest states are too close to rank with confidence."]}, "run_times": {"this_property": ["r²SCAN+rVV10 single point with band energies, 6 runs (17 atoms, 200 k-points, spin-polarised): from 42 s (bands at 14 k-points) to 3.6 min (bands at 320 k-points) on 16 vCPUs (AMD EPYC), summing to 13 min.", "BoltzTraP2, band interpolation and Boltzmann transport (17 atoms, 23 bands, 599 irreducible k-points): 10 s on 4 vCPUs (AMD EPYC).", "Together these used 3.4 vCPU-hours."]}}